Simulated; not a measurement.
{"material": "amorphous Sr₀.₉Si₀.₁O₁.₁ on GaN", "family": "amorphous insulators on GaN and silicon carbide", "design": {"channel": "GaN", "host": "Sr", "guest": "Si", "share": 0.1, "nitrogen": 0}, "what": "one cell of amorphous Sr₀.₉Si₀.₁O₁.₁", "formula": "Sr44O54Si5", "method": "Quenched from the melt with the learned potential PET-MAD, which also gave the vibrations, and relaxed with its cell in r²SCAN (our DFT code). The gap with vibrations is from one snapshot, so its difference from the gap at rest is noisy. A gap is at Γ. It passes over one filled level for every 20 anions, and up to as many empty ones that are spread over fewer than ten atoms. Our DFT code is version 0.2.0, and VASP is version 6.6.1, in our patched build r10. PET-MAD gives forces in two ways, as the gradient of its energy and by a quicker direct prediction, which needn't agree with it. This cell was quenched with the gradient, and the glasses in the method's own check against measurements with the direct forces. The optical permittivity is from r²SCAN in VASP.", "check_against_measurements": {"summary": "Barriers for holes were compared with 18 photoemission values from three groups, mostly of simple oxides on GaN. A change of insulator within one group's values was 0.63 eV off, against 1.03 eV for predicting no change, but among the metal oxides alone it was hardly better than predicting no change. Barriers for electrons failed the same check (1.6 eV off, no better than no change), and oxynitrides, the interface's own dipole and the other properties are unchecked.", "properties": {"barrier for holes": {"bar": "missed, with an error in a change of 0.63 eV, where 0.5 was allowed and predicting no change gives 1.03", "least_change_taken_as_resolved": "0.65 eV"}}, "failed": {"barrier for electrons": "an error in a change of 1.63 eV, against a bar of 0.50 and 1.60 for predicting no change"}}, "known_limit": "Against 12 measured cases on GaN and SiC, ten of this method's conduction edges were within about 0.8 eV, as often high as low. MgO's was about 3 eV too low, and that of an oxide of Al and Ti 1.5 eV too high. So a change in the barrier for electrons between insulators was no better than predicting none.", "caveats": ["By our own rule, a cell is partly crystallised if its cations' strongest Bragg peak is over half a perfect crystal's. Glassy ones have 0.15 to 0.4 of it, and some lie between.", "The hybrid's gaps of these glasses can miss those of real films by about 2 eV either way. Silica's is 9.9 eV against a measured 8.9 (Afanas'ev and Stesmans, 2000), and MgO's barriers on GaN are 2.3 eV for holes and 0.1 for electrons, against a measured 1.2 and 2.8 (Supardan and colleagues, 2019)."], "quench_ps": 13.8, "partly_crystallised": false, "density_g_cm3": 4.216, "optical_permittivity_zz": 3.198, "gap_ev": {"r2scan": 2.63, "hse06": 3.585, "dielectric_dependent_pbe0": 4.834, "dielectric_dependent_pbe0_with_vibrations": 4.781}, "cations": {"Si": {"anions_around": 4.0, "median_bond_angstrom": 1.645}, "Sr": {"anions_around": 5.386, "median_bond_angstrom": 2.524}}, "largest_force_left_ev_angstrom": 0.034, "structure_from_learned_potential": {"lattice_angstrom": [[12.425, 0.0, 0.0], [0.0, 12.425, 0.0], [0.0, 0.0, 12.425]], "sites_fractional": [["O", 0.698, 0.1757, 0.3154], ["Sr", 0.8062, 0.2669, 0.4619], ["Sr", 0.1289, 0.9429, 0.1892], ["Sr", 0.859, 0.1561, 0.2066], ["Sr", 0.9242, 0.7714, 0.4985], ["O", 0.8939, 0.1404, 0.6132], ["Sr", 0.6708, 0.8193, 0.568], ["Sr", 0.2243, 0.3669, 0.5156], ["Si", 0.6139, 0.9047, 0.9372], ["Sr", 0.1173, 0.2962, 0.2582], ["O", 0.4095, 0.7981, 0.6954], ["O", 0.9248, 0.6383, 0.3481], ["Sr", 0.3183, 0.9743, 0.9981], ["Sr", 0.6605, 0.3665, 0.2368], ["Sr", 0.4972, 0.7774, 0.13], ["O", 0.9664, 0.2139, 0.3492], ["O", 0.3584, 0.5173, 0.4248], ["O", 0.6502, 0.9489, 0.0567], ["Sr", 0.5509, 0.1492, 0.4549], ["O", 0.7694, 0.8456, 0.4075], ["Sr", 0.8321, 0.346, 0.9664], ["Si", 0.0933, 0.5703, 0.7094], ["O", 0.1046, 0.4551, 0.647], ["O", 0.8301, 0.8501, 0.6617], ["O", 0.081, 0.9088, 0.5451], ["Sr", 0.6716, 0.9486, 0.2752], ["O", 0.3504, 0.2165, 0.3925], ["Sr", 0.748, 0.2115, 0.717], ["O", 0.6307, 0.003, 0.8516], ["Sr", 0.7191, 0.6568, 0.0514], ["O", 0.3262, 0.3025, 0.6721], ["O", 0.3829, 0.6564, 0.2642], ["Sr", 0.0074, 0.2947, 0.6983], ["O", 0.9341, 0.9816, 0.168], ["Sr", 0.9203, 0.4807, 0.2299], ["O", 0.4844, 0.873, 0.9443], ["O", 0.6769, 0.7505, 0.2099], ["Sr", 0.2048, 0.809, 0.6817], ["Sr", 0.1497, 0.6165, 0.3177], ["Sr", 0.2271, 0.1732, 0.779], ["O", 0.7565, 0.6403, 0.5772], ["Sr", 0.4043, 0.3611, 0.2855], ["Sr", 0.5459, 0.4317, 0.9753], ["O", 0.0459, 0.558, 0.833], ["Sr", 0.3252, 0.5566, 0.0976], ["O", 0.7464, 0.4609, 0.089], ["Si", 0.101, 0.924, 0.879], ["O", 0.6507, 0.3024, 0.8663], ["O", 0.2164, 0.6201, 0.7128], ["Si", 0.1527, 0.8707, 0.4399], ["O", 0.394, 0.1325, 0.8893], ["O", 0.3345, 0.4302, 0.9488], ["Sr", 0.4942, 0.2455, 0.7261], ["O", 0.5383, 0.5089, 0.3067], ["O", 0.5045, 0.9842, 0.3555], ["O", 0.0502, 0.823, 0.8121], ["O", 0.5082, 0.6204, 0.0163], ["O", 0.1309, 0.5935, 0.1201], ["O", 0.819, 0.1607, 0.011], ["Sr", 0.3586, 0.0729, 0.2567], ["O", 0.2642, 0.3854, 0.1687], ["O", 0.5098, 0.2902, 0.1188], ["O", 0.4956, 0.5359, 0.7231], ["Sr", 0.8634, 0.6966, 0.7543], ["O", 0.788, 0.4384, 0.3699], ["Sr", 0.4494, 0.9745, 0.7664], ["Sr", 0.7075, 0.6318, 0.3688], ["Sr", 0.3348, 0.2588, 0.034], ["Sr", 0.6646, 0.4696, 0.6253], ["O", 0.0066, 0.015, 0.8831], ["O", 0.0956, 0.2729, 0.8764], ["Sr", 0.2994, 0.103, 0.5322], ["Sr", 0.3892, 0.8346, 0.3643], ["O", 0.1398, 0.1906, 0.5914], ["Sr", 0.8499, 0.9427, 0.9988], ["O", 0.2373, 0.778, 0.4795], ["Sr", 0.3875, 0.6399, 0.5906], ["O", 0.678, 0.7952, 0.9004], ["O", 0.0145, 0.6479, 0.6368], ["Sr", 0.5063, 0.6966, 0.8383], ["Sr", 0.3187, 0.4613, 0.7697], ["O", 0.0878, 0.4465, 0.3791], ["Sr", 0.8873, 0.7967, 0.2378], ["O", 0.2185, 0.9757, 0.3912], ["Sr", 0.0567, 0.7002, 0.9812], ["O", 0.8891, 0.7479, 0.0443], ["O", 0.2116, 0.1146, 0.1199], ["Sr", 0.0345, 0.1575, 0.0145], ["O", 0.8412, 0.3807, 0.6509], ["Sr", 0.9363, 0.5031, 0.5053], ["O", 0.3398, 0.8963, 0.177], ["O", 0.4651, 0.0853, 0.6195], ["O", 0.2084, 0.9681, 0.8143], ["Sr", 0.122, 0.4288, 0.9942], ["Sr", 0.0241, 0.0967, 0.4757], ["Si", 0.448, 0.5889, 0.3575], ["O", 0.0737, 0.8245, 0.3465], ["O", 0.1371, 0.8856, 0.9986], ["O", 0.6318, 0.2753, 0.5816], ["Sr", 0.6201, 0.1516, 0.9922], ["O", 0.9894, 0.3319, 0.1061], ["O", 0.5065, 0.6779, 0.4373], ["Sr", 0.9516, 0.9792, 0.6958]]}, "structure_after_r2scan": {"lattice_angstrom": [[12.05, 0.251, 0.044], [0.251, 12.788, -0.152], [0.044, -0.152, 12.427]], "sites_fractional": [["O", 0.6961, 0.1878, 0.3302], ["Sr", 0.8154, 0.2706, 0.4689], ["Sr", 0.1352, 0.9496, 0.1976], ["Sr", 0.8532, 0.1387, 0.2188], ["Sr", 0.9126, 0.7679, 0.5019], ["O", 0.901, 0.1466, 0.6216], ["Sr", 0.6438, 0.8051, 0.5657], ["Sr", 0.2321, 0.3601, 0.518], ["Si", 0.6171, 0.894, 0.9355], ["Sr", 0.1245, 0.2804, 0.2604], ["O", 0.4351, 0.8023, 0.675], ["O", 0.924, 0.6279, 0.3477], ["Sr", 0.3194, 0.9818, 0.9949], ["Sr", 0.6573, 0.3611, 0.2469], ["Sr", 0.4931, 0.7755, 0.1172], ["O", 0.9711, 0.2027, 0.3501], ["O", 0.3466, 0.5297, 0.4084], ["O", 0.6461, 0.9362, 0.0582], ["Sr", 0.5596, 0.1501, 0.4654], ["O", 0.7547, 0.8268, 0.4052], ["Sr", 0.8321, 0.3339, 0.9853], ["Si", 0.0954, 0.5803, 0.7137], ["O", 0.1152, 0.4676, 0.6487], ["O", 0.8074, 0.8499, 0.6573], ["O", 0.0633, 0.9021, 0.545], ["Sr", 0.6711, 0.927, 0.2742], ["O", 0.3477, 0.2197, 0.3819], ["Sr", 0.7618, 0.2417, 0.7229], ["O", 0.6436, 0.989, 0.8553], ["Sr", 0.7258, 0.6492, 0.0479], ["O", 0.3257, 0.3163, 0.6837], ["O", 0.3742, 0.6692, 0.2546], ["Sr", 0.0257, 0.3066, 0.6995], ["O", 0.9234, 0.9645, 0.1847], ["Sr", 0.92, 0.4625, 0.2505], ["O", 0.4831, 0.8688, 0.9339], ["O", 0.6718, 0.7442, 0.2031], ["Sr", 0.2019, 0.8174, 0.681], ["Sr", 0.1479, 0.6059, 0.3172], ["Sr", 0.242, 0.1696, 0.7665], ["O", 0.7538, 0.6387, 0.5761], ["Sr", 0.3925, 0.3659, 0.2824], ["Sr", 0.5516, 0.4285, 0.9929], ["O", 0.0518, 0.5629, 0.8375], ["Sr", 0.3292, 0.5563, 0.0954], ["O", 0.7418, 0.4559, 0.1007], ["Si", 0.0972, 0.9335, 0.8783], ["O", 0.6513, 0.2979, 0.8813], ["O", 0.2179, 0.6351, 0.7188], ["Si", 0.1429, 0.8627, 0.4418], ["O", 0.4052, 0.1285, 0.8921], ["O", 0.3506, 0.4287, 0.9497], ["Sr", 0.4964, 0.2499, 0.7335], ["O", 0.5251, 0.5104, 0.2824], ["O", 0.4993, 0.9911, 0.3671], ["O", 0.0451, 0.8353, 0.812], ["O", 0.5109, 0.619, 0.0049], ["O", 0.1353, 0.6016, 0.1141], ["O", 0.8185, 0.1558, 0.0282], ["Sr", 0.3985, 0.0919, 0.2335], ["O", 0.2533, 0.3897, 0.1606], ["O", 0.5023, 0.2703, 0.1297], ["O", 0.4944, 0.5432, 0.7044], ["Sr", 0.8462, 0.7075, 0.7582], ["O", 0.7751, 0.438, 0.3868], ["Sr", 0.4632, 0.9735, 0.7602], ["Sr", 0.706, 0.6332, 0.3611], ["Sr", 0.3296, 0.262, 0.0247], ["Sr", 0.66, 0.4747, 0.5998], ["O", 0.9987, 0.0241, 0.8829], ["O", 0.1073, 0.273, 0.8796], ["Sr", 0.3093, 0.0896, 0.5056], ["Sr", 0.3842, 0.8429, 0.357], ["O", 0.155, 0.1919, 0.5835], ["Sr", 0.8551, 0.938, 0.007], ["O", 0.2386, 0.78, 0.4845], ["Sr", 0.3802, 0.6451, 0.5793], ["O", 0.6822, 0.7831, 0.8976], ["O", 0.0084, 0.6526, 0.644], ["Sr", 0.5087, 0.6937, 0.8273], ["Sr", 0.321, 0.4737, 0.774], ["O", 0.0849, 0.4351, 0.3809], ["Sr", 0.8994, 0.7801, 0.2336], ["O", 0.2025, 0.9662, 0.3945], ["Sr", 0.0676, 0.7086, 0.9738], ["O", 0.8917, 0.7477, 0.0393], ["O", 0.2139, 0.1214, 0.1229], ["Sr", 0.0407, 0.1612, 0.013], ["O", 0.8488, 0.388, 0.6476], ["Sr", 0.9356, 0.5104, 0.5169], ["O", 0.3509, 0.9135, 0.1754], ["O", 0.4528, 0.0976, 0.6284], ["O", 0.2097, 0.9709, 0.815], ["Sr", 0.1175, 0.4332, 0.005], ["Sr", 0.0306, 0.0924, 0.4836], ["Si", 0.4396, 0.5956, 0.3422], ["O", 0.0738, 0.8104, 0.3445], ["O", 0.1327, 0.8989, 0.9995], ["O", 0.6342, 0.2779, 0.5893], ["Sr", 0.6177, 0.1427, 0.9885], ["O", 0.9919, 0.3296, 0.1107], ["O", 0.5043, 0.6746, 0.4253], ["Sr", 0.9227, 0.9792, 0.7022]]}, "run_times": ["r²SCAN and HSE06 on the channel's crystal in our DFT code (4 atoms): 11 s on 16 vCPUs (Intel Xeon).", "melt and quench of the insulator on the channel with PET-MAD, 10 runs (284 atoms): 746 to 1,723 s each on 16 vCPUs (AMD EPYC, Intel Xeon).", "r²SCAN relaxation of the stack in our DFT code, 10 runs (374 atoms): 569 to 1,271 s each on 16 vCPUs (AMD EPYC, Intel Xeon).", "melt, quench and vibrations of the glass with PET-MAD, on its energy's gradient, 6 runs (103 atoms): 3,104 to 3,856 s each on 4 vCPUs (AMD EPYC).", "r²SCAN relaxation of the glass in our DFT code, 6 runs (103 atoms): 113 to 494 s each on 16 vCPUs (AMD EPYC).", "levels of the glass in our DFT code, once with HSE06 and twice with dielectric-dependent PBE0, 6 runs (103 atoms): 228 to 914 s each on 16 vCPUs (AMD EPYC, Intel Xeon)."]}